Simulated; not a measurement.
{"formula": "RbCoNbS3", "space_group": "P2_1/m", "property": "Bader charges", "method": {"name": "r²SCAN, with Bader's analysis of the density", "program": "our DFT code", "known_error": "In our tests on over 100 crystals, our DFT code's and VASP's mean charges of an element differed by 0.01 e in the median, and by about 0.3 e at most, in perchlorates, where our DFT code's match a calculation with all the electrons."}, "notes": ["Sites are numbered by element in the order of the structure's list, and are given only where an element's atoms differ by 0.05 e or more.", "A Bader charge is not an oxidation state: in a salt it's usually smaller, and in an alloy it also counts how the atoms share the space.", "Our own script averages the atoms' charges, and gives any maximum of the density on a bond between two like atoms of a non-metal or metalloid to those atoms.", "Electrons between the atoms, as in an electride, count as an atom's unless the density has a maximum there.", "The remaining notes are on the crystal's structure and ground state.", "r²SCAN can give a metal moments that are too large, or that the real one lacks, and can choose the wrong order.", "r²SCAN puts the magnetic metals Cr, Fe and Co too low in energy beside many of their compounds, so this crystal's energy above the hull may be too high."], "caution": "The crystal's structure or ground state is in some doubt; see the notes after the results.", "values": {"mean_charges_e": {"Rb": 0.82, "Co": 0.49, "Nb": 1.82, "S": -1.04}, "charges_of_unlike_sites_e": {"S1": -1.05, "S2": -1.11, "S3": -0.98}, "mean_basin_volumes_Å3": {"Rb": 26.3, "Co": 11.6, "Nb": 12.5, "S": 26.0}}, "structure": {"cell": {"a": 8.702, "b": 3.56, "c": 9.372, "beta": 116.22}, "sites": [["Rb", "2e", 0.2387, 0.25, 0.2554], ["Co", "2e", 0.0856, 0.25, 0.6074], ["Nb", "2e", 0.6984, 0.25, 0.1711], ["S", "2e", 0.1192, 0.25, 0.858], ["S", "2e", 0.5261, 0.25, 0.8624], ["S", "2e", 0.7902, 0.25, 0.4549]], "relaxed_in": "r²SCAN", "starting_structure": "a calculated one from the Alexandria database"}, "ground_state": {"method": "r²SCAN", "program": "our DFT code", "energy_above_hull_meV_per_atom": 30, "magnetic_order": "antiferromagnetic"}, "notes_on_the_results": {"notes": ["The remaining notes are on the crystal's structure and ground state.", "The ground state's bands, in r²SCAN, touch or overlap only slightly, and that functional can close a real gap."]}, "run_times": {"this_property": ["Our DFT code, r²SCAN single point with Bader charges (24 atoms, 240 k-points, spin-polarised): 4.1 min on 16 vCPUs (Intel Xeon)."]}}